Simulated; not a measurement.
{"formula": "NiAl2", "space_group": "I4/mmm", "property": "Bader charges", "method": {"name": "r²SCAN, with Bader's analysis of the density", "program": "our DFT code", "known_error": "In our tests on over 100 crystals, our DFT code's and VASP's mean charges of an element differed by 0.01 e in the median, and by about 0.3 e at most, in perchlorates, where our DFT code's match a calculation with all the electrons."}, "notes": ["Sites are numbered by element in the order of the structure's list, and are given only where an element's atoms differ by 0.05 e or more.", "A Bader charge is not an oxidation state: in a salt it's usually smaller, and in an alloy it also counts how the atoms share the space.", "Our own script averages the atoms' charges, and gives any maximum of the density on a bond between two like atoms of a non-metal or metalloid to those atoms.", "Electrons between the atoms, as in an electride, count as an atom's unless the density has a maximum there."], "values": {"mean_charges_e": {"Ni": -3.26, "Al": 1.63}, "charges_of_unlike_sites_e": {"Al1": 1.58, "Al2": 1.69}, "mean_basin_volumes_Å3": {"Ni": 27.2, "Al": 8.7}}, "structure": {"cell": {"a": 3.998, "c": 11.176}, "sites": [["Ni", "4e", 0, 0, 0.1182], ["Al", "4c", 0, 0.5, 0], ["Al", "4d", 0, 0.5, 0.25]], "relaxed_in": "r²SCAN", "starting_structure": "a calculated one from the Alexandria database"}, "ground_state": {"method": "r²SCAN", "program": "our DFT code", "energy_above_hull_meV_per_atom": 59, "magnetic_order": "none"}, "run_times": {"this_property": ["Our DFT code, r²SCAN single point with Bader charges (6 atoms, 972 k-points): 15 s on 4 vCPUs (AMD EPYC)."]}}